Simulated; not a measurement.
{"material": "amorphous Zn₄₁In₂₈Sn₂₄W₇ oxide", "family": "amorphous oxide semiconductors", "design": {"base": "Zn", "second": "In", "second_percent": 28, "third": "Sn", "third_percent": 24, "fourth": "W", "fourth_percent": 7}, "nominal_atomic_percent": {"In": 11.11, "O": 60.32, "Sn": 9.52, "W": 2.78, "Zn": 16.27}, "method": "One cell of this glass, which learned potentials quenched from the melt and DFT then relaxed. One cell's values scatter about the glass's. Springs kept the hot anions from pairing. So fast a quench leaves more disorder than a real glass has, and the composition may really crystallise or unmix. VASP then calculated the cells in r²SCAN+rVV10 at one k-point, without spin. A cell counts as relaxed if no force is over 0.15 eV/Å. A learned potential proposes how the ions follow a strain or a field, and directions in which it slides are pinned. That can leave one cell's modulus a fifth too high. The moduli are Voigt's averages, an upper bound. Neighbours are counted within 1.32 times the cation's usual distance to its three nearest anions, and their means are over the cations. The mean bond length averages each kind of bond's median. The formation energy is from the elements' crystals and molecules, whose runs had their own cutoff and k-meshes, with no correction. The electrons' responses are plain r²SCAN's. The spectrum is of independent electrons on a finer mesh, with the empty bands raised by HSE06's shift. Tauc's line is fitted where α is 30,000 to 200,000 per cm, and no gap is given where it ends well below the cells' lowest transitions. The index is at 633 nm, from ε∞ in a finite field, with that spectrum's dispersion.", "check_against_measurements": {"summary": "Against measurements on dense films and bulk glasses of oxides and oxynitrides, this method's mean error, and its root-mean-square error in a change, were: density 1% low and 5% (45 cases); Young's modulus 18% low and 21% (29 cases); index 1% high and 3% (34 cases); dielectric constant κ 3% low and 37% (76 cases); Tauc gap 13% low and 23% (31 cases, and 1 with no value). Over amorphous materials of all sorts, they were 1% high and 2% for 50 bond lengths, and 1% high and 13% for 53 coordination numbers. No formation energy or thermal conductivity was compared.", "properties": {"density": {"bar": "met", "least_change_taken_as_resolved": "12%"}, "Young's modulus": {"bar": "missed, with an error in a change of 21% (23% among films), against a bar of 11% and 64% for predicting no change", "least_change_taken_as_resolved": "26%"}, "refractive index": {"bar": "missed, with an error in a change of 4.1% among films, against a bar of 3.5% and 19% for predicting no change", "least_change_taken_as_resolved": "7%"}, "dielectric constant κ": {"bar": "missed, with an error in a change of 37% (45% among films), against a bar of 15% and 90% for predicting no change", "least_change_taken_as_resolved": "57%"}, "mean bond length": {"bar": "missed, with an error in a change of 2.7% among films, against a bar of 2% and 22% for predicting no change", "least_change_taken_as_resolved": "4%"}, "mean coordination number": {"bar": "missed, with an error in a change of 13% (15% among films), against a bar of 10% and 69% for predicting no change", "least_change_taken_as_resolved": "17%"}}}, "atoms_in_the_cell": {"In": 10, "O": 60, "Sn": 10, "W": 3, "Zn": 16}, "density_g_per_cm3": 6.481, "youngs_modulus_gpa": 80.235, "mean_coordination": 5.128, "mean_bond_length_angstrom": 2.056, "formation_energy_ev_per_atom": -1.735, "bulk_modulus_gpa": 98.511, "shear_modulus_gpa": 29.406, "failures": [], "structure_from_the_learned_potential": {"cubic_cell_side_angstrom": 10.821, "positions_angstrom": {"In": [[7.157, 9.467, 5.816], [0.879, 7.798, 5.584], [9.084, 0.788, 0.629], [8.362, 6.278, 0.573], [5.749, 4.653, 5.427], [2.888, 5.619, 3.48], [9.092, 4.997, 6.144], [1.715, 4.554, 7.474], [9.801, 8.855, 8.819], [10.302, 10.802, 5.991]], "O": [[7.09, 1.631, 10.241], [10.487, 1.908, 4.925], [6.486, 9.726, 9.153], [8.003, 3.547, 5.043], [7.806, 0.396, 4.731], [4.655, 3.845, 0.078], [6.535, 5.149, 3.443], [4.741, 0.247, 3.832], [4.828, 6.413, 8.322], [6.224, 0.357, 7.026], [1.271, 6.839, 3.692], [3.75, 4.331, 6.77], [0.297, 1.017, 7.613], [2.263, 9.864, 2.082], [5.162, 2.836, 8.484], [1.577, 10.621, 4.701], [5.447, 8.599, 6.602], [3.688, 6.033, 1.491], [10.38, 4.419, 7.782], [4.035, 3.842, 2.896], [4.199, 0.367, 9.468], [4.293, 8.129, 3.06], [7.428, 4.356, 1.117], [2.321, 2.678, 8.234], [9.747, 4.487, 3.015], [9.853, 6.738, 5.382], [1.394, 3.932, 2.825], [1.438, 2.921, 0.341], [3.216, 8.749, 8.262], [0.865, 4.342, 5.442], [8.375, 7.971, 10.179], [4.369, 6.139, 4.924], [8.065, 5.263, 9.418], [7.635, 10.268, 1.563], [3.893, 1.345, 1.003], [4.959, 9.492, 0.804], [2.891, 8.467, 5.469], [2.38, 5.312, 9.447], [0.254, 7.317, 9.332], [7.047, 8.852, 3.834], [7.15, 5.727, 6.544], [8.789, 7.18, 2.448], [9.756, 2.616, 10.266], [0.41, 9.177, 7.142], [10.334, 9.537, 4.183], [8.282, 2.085, 7.574], [5.374, 2.585, 5.526], [6.198, 7.153, 1.175], [2.972, 8.177, 0.119], [2.017, 6.63, 7.141], [9.209, 10.671, 9.652], [10.284, 5.354, 0.418], [9.28, 2.257, 2.036], [1.565, 10.687, 9.942], [10.318, 10.251, 1.782], [3.479, 0.29, 6.851], [1.051, 1.477, 2.743], [6.492, 2.11, 2.751], [8.658, 9.839, 7.174], [2.588, 2.295, 5.02]], "Sn": [[10.647, 3.606, 1.263], [7.948, 3.555, 2.995], [3.891, 2.317, 6.961], [2.233, 7.262, 9.247], [4.844, 9.98, 7.989], [7.668, 0.441, 8.502], [6.592, 0.092, 3.141], [3.17, 10.368, 0.265], [3.947, 7.198, 6.581], [5.11, 1.978, 10.307]], "W": [[1.047, 2.907, 4.384], [0.893, 10.544, 3.005], [4.456, 7.709, 1.412]], "Zn": [[3.027, 3.196, 1.315], [10.053, 2.481, 8.236], [7.947, 3.472, 10.183], [8.977, 9.071, 2.792], [6.985, 6.998, 3.318], [10.195, 5.535, 9.343], [1.763, 10.453, 7.891], [6.698, 6.041, 8.372], [5.476, 4.655, 1.695], [10.263, 6.296, 3.438], [3.506, 10.159, 4.957], [4.613, 2.198, 3.689], [4.2, 4.618, 9.025], [6.954, 9.098, 0.081], [1.356, 1.774, 9.631], [7.256, 1.913, 5.884]]}}, "structure_relaxed_by_dft": {"cubic_cell_side_angstrom": 10.782, "positions_angstrom": {"In": [[7.084, 9.445, 5.751], [0.881, 7.741, 5.541], [9.089, 0.753, 0.602], [8.3, 6.192, 0.504], [5.791, 4.675, 5.48], [2.892, 5.625, 3.469], [9.027, 5.027, 6.164], [1.739, 4.556, 7.483], [9.72, 8.736, 8.676], [10.254, 10.769, 5.964]], "O": [[7.079, 1.583, 10.218], [10.454, 1.988, 5.04], [6.383, 9.7, 9.118], [7.922, 3.569, 5.086], [7.747, 0.402, 4.665], [4.687, 3.868, 0.06], [6.549, 5.135, 3.447], [4.716, 0.24, 3.823], [4.882, 6.489, 8.352], [6.18, 0.364, 6.984], [1.266, 6.852, 3.62], [3.796, 4.375, 6.844], [0.22, 0.915, 7.678], [2.295, 9.881, 2.137], [5.16, 2.788, 8.45], [1.533, 10.592, 4.728], [5.398, 8.588, 6.571], [3.665, 6.041, 1.469], [10.367, 4.395, 7.725], [4.045, 3.863, 2.882], [4.15, 0.39, 9.451], [4.352, 8.068, 3.078], [7.441, 4.297, 1.129], [2.245, 2.633, 8.13], [9.77, 4.382, 3.12], [9.807, 6.716, 5.324], [1.424, 3.952, 2.79], [1.46, 2.9, 0.328], [3.151, 8.753, 8.26], [0.981, 4.431, 5.41], [8.082, 7.705, 9.756], [4.361, 6.095, 4.926], [8.087, 5.128, 9.348], [7.625, 10.186, 1.513], [3.905, 1.378, 1.04], [4.942, 9.508, 0.877], [2.878, 8.405, 5.448], [2.422, 5.297, 9.443], [0.22, 7.278, 9.373], [7.037, 8.807, 3.778], [7.142, 5.835, 6.6], [8.785, 7.138, 2.331], [9.771, 2.516, 10.209], [0.377, 9.097, 7.09], [10.26, 9.537, 4.146], [8.242, 2.044, 7.548], [5.33, 2.61, 5.502], [6.215, 7.148, 1.103], [2.979, 8.185, 0.141], [1.999, 6.625, 7.153], [9.054, 10.428, 9.678], [10.251, 5.295, 0.46], [9.23, 2.217, 2.029], [1.531, 10.645, 9.959], [10.325, 10.181, 1.732], [3.433, 0.301, 6.812], [0.959, 1.512, 2.782], [6.459, 2.098, 2.729], [8.591, 9.787, 7.111], [2.577, 2.324, 4.983]], "Sn": [[10.635, 3.543, 1.285], [7.931, 3.516, 3.02], [3.87, 2.325, 6.936], [2.213, 7.243, 9.26], [4.772, 9.969, 7.946], [7.622, 0.403, 8.469], [6.537, 0.07, 3.063], [3.151, 10.368, 0.3], [3.944, 7.149, 6.588], [5.103, 1.98, 10.281]], "W": [[1.026, 2.968, 4.374], [0.87, 10.521, 3.017], [4.466, 7.694, 1.405]], "Zn": [[3.039, 3.256, 1.285], [10.016, 2.483, 8.138], [7.934, 3.39, 10.109], [8.943, 9.024, 2.751], [6.999, 6.963, 3.281], [10.172, 5.452, 9.33], [1.729, 10.368, 7.899], [6.872, 6.433, 8.457], [5.503, 4.597, 1.711], [10.235, 6.249, 3.372], [3.476, 10.101, 4.925], [4.564, 2.198, 3.677], [4.32, 4.678, 8.979], [6.946, 9.033, 0.027], [1.293, 1.758, 9.574], [7.19, 1.887, 5.863]]}}, "run_times": ["melt and quench on the learned potential PET-MAD-S 1.6 (with VASP's single points, to correct its pressure), 6 runs (96 to 101 atoms): 2,633 to 5,308 s each on 16 vCPUs (AMD EPYC, Intel Xeon).", "r²SCAN+rVV10 relaxation in VASP, 6 runs (96 to 101 atoms): 810 to 9,621 s each on 16 vCPUs (AMD EPYC, Intel Xeon).", "r²SCAN response to a field in VASP, 4 runs (96 to 101 atoms): 2,277 to 3,383 s each on 16 vCPUs (AMD EPYC, Intel Xeon).", "r²SCAN+rVV10 force constants in VASP, 4 runs (96 to 101 atoms): 1,417 to 2,376 s each on 16 vCPUs (AMD EPYC, Intel Xeon).", "r²SCAN+rVV10 elastic constants in VASP, 6 runs (96 to 101 atoms): 2,841 to 3,997 s each on 16 vCPUs (AMD EPYC, Intel Xeon).", "HSE06 levels in VASP, 4 runs (96 to 101 atoms): 262 to 551 s each on 16 vCPUs (AMD EPYC, Intel Xeon).", "r²SCAN optical spectrum in VASP, 4 runs (96 to 101 atoms): 1,457 to 5,714 s each on 16 vCPUs (AMD EPYC, Intel Xeon)."]}